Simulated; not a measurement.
{"formula": "BaN2Br2", "space_group": "P-3m1", "property": "spin–orbit splittings at the band edges", "method": {"name": "r²SCAN with spin–orbit coupling", "program": "dft", "known_error": "In our tests on 11 semiconductors with no atom heavier than tellurium, r²SCAN's split-off energies were typically 5% under the measured ones (in Carrier and Wei, arXiv:cond-mat/0403409), while its gaps are usually too narrow, and its spin splittings have had only one test against measurement (Sakano et al., arXiv:1205.3005)."}, "notes": ["The bands, and so the gap, were made self-consistent with spin–orbit coupling, with no atom moved.", "The crystal has an inversion, which with time reversal keeps every level twofold, so no band's spins are split.", "The remaining notes are on the crystal's structure and ground state.", "The gap in r²SCAN+rVV10 is typically 20 to 30% too narrow, by our tests."], "values": {"r²SCAN_gap_without_the_coupling_eV": 4.44, "r²SCAN_gap_with_the_coupling_eV": 4.32, "valence_top_at": "Γ", "conduction_bottom_at": "Γ", "valence_split_off_energy_eV": 0.5, "valence_spin_splitting_meV": 0, "valence_spin_splitting_coefficient_α_eV_Å": 0, "conduction_spin_splitting_meV": 0, "conduction_spin_splitting_coefficient_α_eV_Å": 0}, "structure": {"cell": {"a": 5.08, "c": 7.316}, "sites": [["Ba", "1a", 0, 0, 0], ["N", "2c", 0, 0, 0.4253], ["Br", "2d", "1/3", "2/3", 0.1924]], "relaxed_in": "r²SCAN+rVV10", "starting_structure": "a calculated one from the Alexandria database"}, "ground_state": {"method": "r²SCAN+rVV10", "program": "dft", "energy_above_hull_meV_per_atom": 66, "magnetic_order": "none"}, "notes_on_the_results": {"notes": ["Without the coupling, the valence edge at Γ has three levels within 172 meV. With it, the second pair of levels there lies 107 meV lower than the first, and the third 574 meV lower. That fits one threefold level which the crystal field has split, with a split-off energy of 504 meV, though the levels' orbitals weren't examined.", "Without the coupling, the conduction edge isn't a threefold level that lies clear of the other bands, so it gets no split-off energy."]}, "run_times": {"this_property": ["r²SCAN single point, 2 runs (5 atoms): 7 s (72 k-points) and 11 s (288 k-points) on 4 vCPUs (Intel Xeon).", "r²SCAN single point with band energies, 2 runs (5 atoms, 72 k-points): 6 s (bands at 4 k-points) and 11 s (bands at 60 k-points) on 4 vCPUs (Intel Xeon).", "r²SCAN+SOC single point with band energies (5 atoms, 72 k-points, with a search for the band edges over many further k-points): 12 s on 16 vCPUs (Intel Xeon).", "Together these used 5.5 vCPU-minutes."]}}